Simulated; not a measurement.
{"material": "In(101) on W₂B(101) (CuAl₂ structure)", "family": "metal films on borides", "design": {"metal": "In(101)", "substrate": "W2B(101)"}, "interface": "In(101) on W₂B(101) (CuAl₂ structure)", "metal_structure": "body-centred tetragonal", "model": "A clean film on a clean face, at 0 K. It is strained to a common cell with at least six of its atoms to a layer, and never to a smaller one or a multiple of that, even where the two lattices match, so it usually meets the face at many different sites. The work of adhesion is the work to part them, or twice the metal's surface energy if that is less. The contact angle follows from it by the Young–Dupré equation.", "method": "r²SCAN+rVV10 with PAW at 450 eV, in the DFT code. The learned potential PET-MAD searched for the face's reconstruction and the film's placing, and DFT relaxed the lowest that it found, with the ceramic's lower half held and the film's outer layers rigid. There is no dipole correction. Each material's crystal and surface energy, and an insulator's band edges, were calculated once beforehand, and aren't among this design's timed runs.", "check_against_measurements": {"summary": "The work of adhesion was compared with published wetting, mostly read at second hand (Samsonov 1973, Passerone 2006 and 2007, and others). Nearly all is of liquid drops, whose works were divided by 0.78, the median ratio of the liquids' measured tensions to the calculated surface energies. On 18 pairs, changes were 1.21 J/m² off, against 1.36 for predicting none. All 18 were calculated to wet fully, though 13 were measured at over 90°, perhaps on oxidised faces. Each value is then twice the metal's surface energy, whatever the substrate. With one disputed pair, Cu on TiB₂, the method is no better than predicting no change. The height is unchecked. Those pairs are all on TiB₂, ZrB₂ and HfB₂, so the other borides are unchecked, as are films of Sb, Bi and compounds.", "properties": {"work of adhesion": {"bar": "missed, with an error in a change of 1.21 J/m² where at most 0.45 was allowed, and 55% of signs right where 80% were needed", "least_change_taken_as_resolved": "1.3 J/m²"}}}, "work_of_adhesion_J_per_m2": 1.03, "work_to_part_J_per_m2": 2.88, "work_to_part_before_sides_relax_J_per_m2": 3.23, "work_to_part_by_PET_MAD_J_per_m2": 2.3, "given_back_as_sides_relax_J_per_m2": {"film": 0.17, "ceramic": 0.17}, "contact_angle_degrees": 0, "metal_surface_energy_J_per_m2": 0.52, "ceramic_surface_energy_mean_of_both_faces_J_per_m2": 3.9, "first_layer_above_highest_ceramic_atom_angstrom": 1.99, "first_layer_to_nearest_ceramic_atom": {"In–W": {"least_angstrom": 2.76, "mean_angstrom": 2.87, "film_atoms": 11, "film_atoms_near_the_least": 11, "near_means_within_angstrom": 0.35}, "In–B": {"least_angstrom": 2.42, "mean_angstrom": 3.0, "film_atoms": 11, "film_atoms_near_the_least": 3, "near_means_within_angstrom": 0.35}}, "in_the_top_angstrom_of_a_cell_of_the_bare_face": "2 W and 1 B", "area_angstrom2": 101.4, "film_principal_strains": [0.0075, -0.0371], "angle_as_laid_between_film_shortest_in_plane_bond_and_face_shortest_repeat_degrees": 21.9, "k_mesh": [5, 2, 1], "crystals": ["W₂B is indexed in I4/mcm, with a = 5.551 Å, c = 4.748 Å, as DFT relaxed it. It started from the Crystallography Open Database's entry 1511333, which PET-MAD relaxed first."], "structure_relaxed_by_PET_MAD": {"cell_angstrom": [[3.358, 4.42, 0.0], [-16.219, 8.839, 0.0], [0.0, 0.0, 30.809]], "elements": ["W", "W", "W", "W", "W", "B", "B", "B", "B", "B", "W", "W", "W", "W", "W", "W", "W", "W", "W", "W", "B", "B", "B", "B", "B", "W", "W", "W", "W", "W", "W", "W", "W", "W", "W", "B", "B", "B", "B", "B", "W", "W", "W", "W", "W", "W", "W", "W", "W", "W", "B", "B", "B", "B", "B", "W", "W", "W", "W", "W", "W", "W", "W", "W", "W", "B", "B", "B", "B", "B", "W", "W", "W", "W", "W", "W", "W", "W", "W", "W", "B", "B", "B", "B", "B", "W", "W", "W", "W", "W", "In", "In", "In", "In", "In", "In", "In", "In", "In", "In", "In", "In", "In", "In", "In", "In", "In", "In", "In", "In", "In", "In", "In", "In", "In", "In", "In", "In", "In", "In", "In", "In", "In", "In", "In", "In", "In", "In", "In", "In", "In", "In", "In", "In"], "positions_angstrom": [[-12.484, 8.253, 5.5], [-6.668, 3.834, 5.5], [-7.896, 8.253, 5.5], [2.507, 3.834, 5.5], [-2.08, 3.834, 5.5], [-11.342, 12.121, 5.567], [-5.526, 7.701, 5.567], [-10.113, 7.701, 5.567], [0.29, 3.282, 5.567], [-4.297, 3.282, 5.567], [-10.263, 10.007, 5.92], [-4.447, 5.588, 5.92], [-9.034, 5.588, 5.92], [-14.85, 10.007, 5.92], [0.141, 5.588, 5.92], [-11.315, 6.293, 7.037], [-2.14, 6.293, 7.037], [-6.728, 6.293, 7.037], [-12.544, 10.713, 7.037], [-0.912, 1.873, 7.037], [-12.597, 13.082, 7.468], [-6.781, 8.662, 7.468], [-11.368, 8.662, 7.468], [-0.965, 4.243, 7.468], [-5.552, 4.243, 7.468], [-13.65, 8.066, 7.722], [-4.476, 8.066, 7.722], [-9.063, 8.066, 7.722], [1.34, 3.646, 7.722], [-3.247, 3.646, 7.722], [-10.279, 10.122, 8.917], [-4.463, 5.702, 8.917], [-9.05, 5.702, 8.917], [-14.866, 10.122, 8.917], [0.125, 5.702, 8.917], [-7.987, 9.555, 9.205], [-2.171, 5.136, 9.205], [-6.758, 5.136, 9.205], [-12.574, 9.555, 9.205], [-0.942, 0.716, 9.205], [-11.422, 7.495, 9.494], [-5.606, 3.076, 9.494], [-6.834, 7.495, 9.494], [-12.65, 11.915, 9.494], [-1.018, 3.076, 9.494], [-13.722, 8.099, 10.739], [-4.55, 8.105, 10.755], [-9.134, 8.103, 10.757], [1.267, 3.68, 10.749], [-3.318, 3.683, 10.747], [-9.165, 10.438, 10.979], [-3.35, 6.02, 10.971], [-7.941, 6.019, 10.99], [-13.748, 10.434, 10.951], [-2.123, 1.597, 10.977], [-11.471, 9.911, 11.328], [-5.661, 5.497, 11.332], [-6.886, 9.907, 11.338], [0.156, 1.076, 11.324], [-1.067, 5.494, 11.331], [-11.527, 7.542, 12.511], [-5.705, 3.123, 12.5], [-6.952, 7.536, 12.528], [-12.771, 11.959, 12.495], [-1.126, 3.121, 12.502], [-10.505, 11.449, 12.897], [-4.705, 7.021, 12.906], [-9.294, 7.02, 12.93], [1.103, 2.605, 12.927], [-3.461, 2.602, 12.92], [-9.244, 9.395, 13.156], [-3.42, 4.969, 13.138], [-8.035, 4.954, 13.17], [-13.851, 9.392, 13.107], [1.148, 4.96, 13.149], [-11.569, 9.976, 14.379], [-5.726, 5.517, 14.405], [-10.338, 5.508, 14.441], [0.06, 1.074, 14.397], [-1.146, 5.529, 14.427], [-11.54, 12.27, 14.369], [-5.733, 7.817, 14.467], [-10.323, 7.844, 14.428], [0.104, 3.39, 14.426], [-4.474, 3.431, 14.395], [-12.657, 7.464, 14.857], [-3.447, 7.309, 14.83], [-8.086, 7.358, 14.882], [-13.864, 11.689, 14.861], [-2.21, 2.968, 14.859], [-6.958, 11.412, 16.994], [-9.428, 13.926, 16.979], [-12.468, 15.591, 17.024], [-14.813, 17.844, 17.176], [-17.397, 19.479, 17.217], [-19.634, 21.513, 17.234], [-6.055, 14.048, 16.461], [-8.442, 16.753, 16.807], [-14.968, 13.9, 16.474], [-17.443, 16.33, 16.828], [-20.376, 18.357, 16.648], [-9.643, 10.381, 19.562], [-12.255, 12.383, 19.846], [-14.874, 14.361, 19.592], [-17.515, 16.382, 19.839], [-20.173, 18.397, 19.709], [-6.621, 11.551, 19.932], [-9.184, 13.557, 19.911], [-11.842, 15.578, 19.937], [-14.481, 17.564, 20.029], [-20.546, 15.244, 20.095], [-23.295, 17.224, 20.099], [-9.019, 8.743, 22.609], [-11.663, 10.752, 22.609], [-14.307, 12.761, 22.609], [-16.95, 14.77, 22.609], [-19.594, 16.779, 22.609], [-22.238, 18.788, 22.609], [-8.662, 11.957, 22.609], [-11.306, 13.966, 22.609], [-13.949, 15.975, 22.609], [-16.593, 17.984, 22.609], [-19.237, 19.993, 22.609], [-7.974, 10.386, 25.309], [-10.618, 12.394, 25.309], [-13.261, 14.403, 25.309], [-15.905, 16.412, 25.309], [-18.548, 18.421, 25.309], [-21.192, 20.43, 25.309], [-7.616, 13.6, 25.309], [-13.619, 11.189, 25.309], [-16.262, 13.198, 25.309], [-18.906, 15.207, 25.309], [-21.55, 17.216, 25.309]]}, "structure_relaxed_by_DFT": {"cell_angstrom": [[3.358, 4.42, 0.0], [-16.219, 8.839, 0.0], [0.0, 0.0, 30.809]], "elements": ["W", "W", "W", "W", "W", "B", "B", "B", "B", "B", "W", "W", "W", "W", "W", "W", "W", "W", "W", "W", "B", "B", "B", "B", "B", "W", "W", "W", "W", "W", "W", "W", "W", "W", "W", "B", "B", "B", "B", "B", "W", "W", "W", "W", "W", "W", "W", "W", "W", "W", "B", "B", "B", "B", "B", "W", "W", "W", "W", "W", "W", "W", "W", "W", "W", "B", "B", "B", "B", "B", "W", "W", "W", "W", "W", "W", "W", "W", "W", "W", "B", "B", "B", "B", "B", "W", "W", "W", "W", "W", "In", "In", "In", "In", "In", "In", "In", "In", "In", "In", "In", "In", "In", "In", "In", "In", "In", "In", "In", "In", "In", "In", "In", "In", "In", "In", "In", "In", "In", "In", "In", "In", "In", "In", "In", "In", "In", "In", "In", "In", "In", "In", "In", "In"], "positions_angstrom": [[-12.484, 8.253, 5.5], [-6.668, 3.834, 5.5], [-7.896, 8.253, 5.5], [2.507, 3.834, 5.5], [-2.08, 3.834, 5.5], [-11.342, 12.121, 5.567], [-5.526, 7.701, 5.567], [-10.113, 7.701, 5.567], [0.29, 3.282, 5.567], [-4.297, 3.282, 5.567], [-10.263, 10.007, 5.92], [-4.447, 5.588, 5.92], [-9.034, 5.588, 5.92], [-14.85, 10.007, 5.92], [0.141, 5.588, 5.92], [-11.315, 6.293, 7.037], [-2.14, 6.293, 7.037], [-6.728, 6.293, 7.037], [-12.544, 10.713, 7.037], [-0.912, 1.873, 7.037], [-12.597, 13.082, 7.468], [-6.781, 8.662, 7.468], [-11.368, 8.662, 7.468], [-0.965, 4.243, 7.468], [-5.552, 4.243, 7.468], [-13.65, 8.066, 7.722], [-4.476, 8.066, 7.722], [-9.063, 8.066, 7.722], [1.34, 3.646, 7.722], [-3.247, 3.646, 7.722], [-10.279, 10.122, 8.917], [-4.463, 5.702, 8.917], [-9.05, 5.702, 8.917], [-14.866, 10.122, 8.917], [0.125, 5.702, 8.917], [-7.987, 9.555, 9.205], [-2.171, 5.136, 9.205], [-6.758, 5.136, 9.205], [-12.574, 9.555, 9.205], [-0.942, 0.716, 9.205], [-11.422, 7.495, 9.494], [-5.606, 3.076, 9.494], [-6.834, 7.495, 9.494], [-12.65, 11.915, 9.494], [-1.018, 3.076, 9.494], [-13.722, 8.108, 10.739], [-4.552, 8.113, 10.758], [-9.134, 8.105, 10.755], [1.27, 3.69, 10.745], [-3.317, 3.691, 10.74], [-9.165, 10.436, 10.959], [-3.351, 6.023, 10.956], [-7.939, 6.018, 10.976], [-13.752, 10.441, 10.946], [-2.123, 1.598, 10.959], [-11.479, 9.943, 11.319], [-5.662, 5.522, 11.323], [-6.89, 9.935, 11.332], [0.154, 1.099, 11.314], [-1.07, 5.526, 11.32], [-11.538, 7.553, 12.484], [-5.711, 3.136, 12.485], [-6.954, 7.543, 12.505], [-12.77, 11.975, 12.481], [-1.131, 3.132, 12.47], [-10.508, 11.482, 12.902], [-4.707, 7.049, 12.919], [-9.3, 7.05, 12.935], [1.107, 2.631, 12.922], [-3.461, 2.637, 12.914], [-9.254, 9.418, 13.123], [-3.422, 4.999, 13.109], [-8.032, 4.976, 13.152], [-13.849, 9.423, 13.09], [1.15, 4.98, 13.117], [-11.568, 9.96, 14.352], [-5.727, 5.521, 14.38], [-10.35, 5.493, 14.391], [0.06, 1.078, 14.362], [-1.146, 5.51, 14.378], [-11.528, 12.27, 14.366], [-5.728, 7.808, 14.439], [-10.336, 7.837, 14.407], [0.095, 3.39, 14.402], [-4.469, 3.435, 14.373], [-12.65, 7.486, 14.847], [-3.436, 7.359, 14.826], [-8.076, 7.405, 14.86], [-13.86, 11.762, 14.85], [-2.198, 3.002, 14.825], [-6.923, 11.424, 16.917], [-9.458, 13.927, 16.926], [-12.383, 15.605, 16.989], [-14.792, 17.882, 17.11], [-17.413, 19.517, 17.154], [-19.658, 21.515, 17.224], [-6.053, 14.089, 16.458], [-8.453, 16.723, 16.794], [-14.958, 13.954, 16.446], [-17.414, 16.372, 16.769], [-20.406, 18.377, 16.612], [-9.772, 10.4, 19.559], [-12.37, 12.393, 19.767], [-14.964, 14.396, 19.541], [-17.577, 16.398, 19.75], [-20.264, 18.431, 19.653], [-6.742, 11.556, 19.85], [-9.321, 13.581, 19.85], [-11.963, 15.604, 19.908], [-14.586, 17.6, 19.967], [-20.632, 15.261, 20.027], [-23.426, 17.241, 20.051], [-9.01, 8.663, 22.54], [-11.654, 10.672, 22.54], [-14.298, 12.681, 22.54], [-16.942, 14.69, 22.54], [-19.585, 16.699, 22.54], [-22.229, 18.708, 22.54], [-8.653, 11.878, 22.54], [-11.297, 13.886, 22.54], [-13.94, 15.895, 22.54], [-16.584, 17.904, 22.54], [-19.228, 19.913, 22.54], [-7.965, 10.306, 25.239], [-10.609, 12.314, 25.239], [-13.252, 14.323, 25.239], [-15.896, 16.332, 25.239], [-18.54, 18.341, 25.239], [-21.183, 20.35, 25.239], [-7.608, 13.52, 25.239], [-13.61, 11.109, 25.239], [-16.253, 13.118, 25.239], [-18.897, 15.127, 25.239], [-21.541, 17.136, 25.239]]}, "work_of_adhesion_is_capped": "The calculated work to part is larger than the metal's own work of cohesion, so the work of adhesion is the latter. The work to part is the interface's, and a margin of under about 0.1 J/m² doesn't settle which would break first.", "run_times": ["search of a film's placings with PET-MAD (134 atoms): 133 s on 16 vCPUs (AMD EPYC).", "r²SCAN+rVV10 relaxation of a slab, 5 runs (44 to 134 atoms): 76 to 611 s each on 16 vCPUs (AMD EPYC, Intel Xeon)."]}